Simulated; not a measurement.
{"fragment": "CCHC", "formula": "C3H", "face": "Ru(0001)", "about": "Part of a network of reactions for the thermal atomic layer deposition of Ru on itself. The slab was cut from the crystal at rev-vdW-DF2's lattice (a = 2.711, c = 4.276 Å), and is 6.4 Å thick, with its lowest 50% of atoms held. In rev-vdW-DF2's tests of this slab with Cl, CO and an adatom, a finer k-mesh than the energies' moved an energy of adsorption by up to 0.01 eV (0.5%), a wider cell (where the site was the same) by 0.01 eV (0.6%), and more held layers by 0.07 eV (3.3%), where the percentages are of those energies' mean size.", "method": "Plane-wave PAW DFT. rev-vdW-DF2 made the structures and vibrations, from starts that learned potentials proposed, and r²SCAN+rVV10, optB88-vdW and RPBE are single points on those structures. optB88-vdW is close kin to rev-vdW-DF2, so their agreement shows little, and RPBE has no dispersion, so it binds large fragments too weakly. A star marks what is adsorbed. Each fragment is alone in its cell on a clean face, where a film that grows is crowded and rough. Energies are electronic, with no zero-point energy unless they say so. The slab is Ru64, with its lowest 32 atoms held, in a cell of 1.02 nm² by 22.5 Å, with a dipole correction. Its k-mesh is 2×2 shifted for structures and 3×3 shifted for energies, which are extrapolated from a Gaussian smearing of 0.2 eV. Each energy had a search for lower electronic states. rev-vdW-DF2's also tested for a magnet, and the other methods have spin only where it found one. Free molecules and solids were relaxed in rev-vdW-DF2 too, in cells and meshes of their own, and each method has one cutoff for them and the slab. Atoms count as bonded within 1.22 times the sum of their covalent radii plus 0.1 Å, and hollows of different stacking aren't told apart. Wavenumbers are with the slab held still, so by the reduced mass the stretch of a bond to one of its atoms is too low, by up to about half where that atom is much the lighter.", "search": "The learned potential PET-MAD relaxed 48 starts, which were made by docking it at random sites. It then tried 32 changes to the lowest. Another learned potential relaxed 96 more starts. DFT relaxed 2 of the proposed structures.", "known_errors": ["Against 9 binding energies of H, O and small molecules on Ru, Rh and Ir, derived from measurements, the mean absolute error was 0.33 eV (29% of the mean size) in rev-vdW-DF2, 0.49 (43%) in r²SCAN+rVV10, 0.33 (29%) in optB88-vdW and 0.29 (25%) in RPBE. In rev-vdW-DF2, all of them were too strong. RPBE's error is mostly that of NH₃ and two alkanes, which it binds too weakly or not at all. In rev-vdW-DF2, 7 differences between them of over 0.2 eV (0.61 on average) were 25% off, and 100% had the right sign. So rev-vdW-DF2 missed our pass mark (0.2 eV and 25%, with differences under 50% off and 85% right in sign). Trends between faces are barely tested. No measured case had a halogen, a precursor or a large ligand, or was on Mo or a compound.", "A random 75 early fragments were searched again, about three times as hard and from another seed. In rev-vdW-DF2 that found a state over 0.1 eV lower (3% of a mean formation energy) in 6 of them, by at most 0.8 eV. The larger ones among them had had about 50 to 65 starts on PET-MAD, where later ones have 112."], "first_starts_that_became_something_else_on_PET-MAD": {"CHCC*": 2, "cyclo[CCCH]*": 1}, "formation_energy_eV": {"reaction": "3 CH4(g) → CCHC* + 5.5 H2(g)", "rev-vdW-DF2": 3.27, "r²SCAN+rVV10": 3.6, "optB88-vdW": 3.42, "RPBE": 4.3, "range": "1.03 eV, 28% of their mean size (0.33 eV without RPBE)", "signs": "agree"}, "in_rev-vdW-DF2": {"bonded": "C to 3 Ru (×2); C to 1 Ru", "bonds_to_the_slab_Å": {"C1–Ru(s)": [2.0, 2.07, 2.09], "C2–Ru(s)": [2.14], "C4–Ru(s)": [2.0, 2.07, 2.09]}, "own_bonds_Å": {"C1–C2": 1.46, "C2–H3": 1.1, "C2–C4": 1.46}, "bader_charge_e": -0.97, "bader_charges_e": {"C1": -0.49, "C2": -0.07, "H3": 0.08, "C4": -0.49}, "work_function_eV": {"clean": 5.3, "with_it": 5.17}, "d_band_centre_of_the_bonded_atoms_when_clean_eV": -1.46, "largest_move_of_a_slab_atom_Å": 0.14, "wavenumbers_cm-1": "299 310 424 480 489 520 613 802 1017 1074 1163 3030", "structure_Å": "C1 0.00 0.00 1.31; C2 -0.97 -0.85 2.00; H3 -1.60 -0.49 2.82; C4 -1.22 -2.12 1.31; Ru(s) -1.42 -0.59 -0.08; Ru(s) 0.00 1.73 0.14; Ru(s) 1.43 -0.68 0.08; Ru(s) 0.07 -3.02 0.08; Ru(s) -2.72 -2.98 0.14"}, "run_times": ["a search for a fragment's poses with the learned potential PET-MAD (68 atoms): 120 s on 16 vCPUs (AMD EPYC).", "relaxations with a learned potential, and not DFT (68 atoms): 17 s on one shared H100.", "rev-vdW-DF2 relaxation of a slab, 3 runs (64 to 68 atoms): 29 to 83 s each on 16 vCPUs (AMD EPYC).", "rev-vdW-DF2 single point on a slab, with a search for lower electronic states, 3 runs (64 to 68 atoms): 16 to 310 s each on 16 vCPUs (AMD EPYC).", "r²SCAN+rVV10 single point on a slab, with a search for lower electronic states, 2 runs (64 to 68 atoms): 130 to 157 s each on 16 vCPUs (AMD EPYC).", "optB88-vdW single point on a slab, with a search for lower electronic states, 2 runs (64 to 68 atoms): 32 to 47 s each on 16 vCPUs (AMD EPYC).", "RPBE single point on a slab, with a search for lower electronic states, 2 runs (64 to 68 atoms): 24 to 49 s each on 16 vCPUs (AMD EPYC).", "rev-vdW-DF2 force constants of an adsorbate by finite differences in the DFT code (68 atoms): 277 s on 16 vCPUs (AMD EPYC)."]}